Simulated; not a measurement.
{"formula": "SrAu6Zn3", "space_group": "P2_1/c", "property": "plasma frequency and Fermi velocity", "method": {"name": "r²SCAN", "program": "The DFT code and BoltzTraP2 26.3.1", "known_error": "In our tests on 28 metals, its plasma frequencies missed the measured ones by 13% in the median and were mostly too high, most of all in the magnets Fe and FeSn, at 1.7 and 2.6 times the measured."}, "notes": ["BoltzTraP2 interpolated the bands from 9016 irreducible k-points. The sums over the Fermi surface are at 300 K, without spin–orbit coupling. The plasma frequency is Drude's, unscreened. All electrons are taken to have one mean free path λ, which isn't calculated. Correlations that make electrons heavier are left out."], "structure": {"cell": {"a": 7.007, "b": 7.108, "c": 8.8, "beta": 120.25}, "sites": [["Sr", "2a", 0, 0, 0], ["Au", "4e", 0.1375, 0.0411, 0.6836], ["Au", "4e", 0.2567, 0.6955, 0.8819], ["Au", "4e", 0.4689, 0.18, 0.2483], ["Zn", "2b", 0.5, 0, 0], ["Zn", "4e", 0.2637, 0.1593, 0.433]], "relaxed_in": "r²SCAN", "starting_structure": "a calculated one from the Alexandria database"}, "values": {"plasma_frequency_eV": 4.3, "rms_fermi_velocity_1e5_m_per_s": 6.87, "resistivity_times_mean_free_path_1e-16_ohm_m2": 19.3, "lowest_plasma_frequency_eV": 4.08, "highest_plasma_frequency_eV": 4.44, "resistivity_times_mean_free_path_along_best_axis_1e-16_ohm_m2": 18.2, "resistivity_times_mean_free_path_along_worst_axis_1e-16_ohm_m2": 21.1}, "ground_state": {"method": "r²SCAN", "program": "dft", "energy_above_hull_meV_per_atom": 53, "magnetic_order": "none"}, "notes_on_the_results": {"notes": ["The plasma frequency is 4.44 eV along b, 4.38 along a and 4.08 normal to the ab plane, with a root mean square of 4.30. On their own k-mesh, these sums have 0.28 states per eV and atom at the Fermi level.", "The resistivity times λ is 18.2 × 10⁻¹⁶ Ω m² along b, 18.9 at 4° from a and 21.1 at 4° from the normal to the ab plane, with a harmonic mean of 19.3."]}, "run_times": {"this_property": ["r²SCAN single point with band energies, 29 runs (20 atoms, 120 k-points): from 31 s (bands at 63 k-points) to 2.8 min (bands at 320 k-points) on 16 vCPUs, summing to 56 min.", "BoltzTraP2, band interpolation and Boltzmann transport, 4 runs (20 atoms, 7 bands): from 4 s (63 irreducible k-points) to 11 s (1,157 irreducible k-points) on 4 vCPUs, summing to 28 s.", "BoltzTraP2, band interpolation and Boltzmann transport, 2 runs (20 atoms, 7 bands): 21 s (3,222 irreducible k-points) and 3.2 min (9,016 irreducible k-points) on 32 vCPUs (AMD EPYC).", "Together these used 17 vCPU-hours."]}}